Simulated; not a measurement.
{"formula": "CrMoF5", "space_group": "P2_1/c", "property": "band gap", "method": {"name": "HSE06, without phonons or spin–orbit coupling", "program": "dft", "known_error": "In our tests on 44 magnetic insulators of 3d metals, HSE06 missed the measured gap, mostly an edge of absorption, by 0.7 eV on average, and was usually too wide."}, "notes": ["Whether the gap is direct is judged in the zone of the magnetic cell, which is twice as large as the crystal's primitive cell and folds its bands.", "Excitations within a partly filled d shell can absorb light far below this gap.", "An atomic sphere holds only a third to three quarters of a 4d or 5d ion's spin.", "The remaining notes are on the crystal's structure and ground state.", "The gap in r²SCAN+U may be too narrow, but a U on Mo or W can also open a gap in a crystal that is really a metal.", "r²SCAN+U can choose the wrong magnetic order, or give one to a crystal that really has none."], "caution": "The crystal's structure or ground state is in some doubt; see the notes after the results.", "structure": {"cell": {"a": 5.214, "b": 9.804, "c": 8.395, "beta": 106.19}, "sites": [["Cr", "4e", 0.1007, 0.2262, 0.3751], ["Mo", "4e", 0.4827, 0.0153, 0.8003], ["F", "4e", 0.1473, 0.6001, 0.2678], ["F", "4e", 0.1872, 0.6398, 0.6427], ["F", "4e", 0.2541, 0.1566, 0.6516], ["F", "4e", 0.353, 0.1178, 0.9892], ["F", "4e", 0.4001, 0.1011, 0.3684]], "relaxed_in": "r²SCAN+U (U = 1 eV on Cr and 2.7 eV on Mo)", "starting_structure": "a calculated one from the Alexandria database"}, "values": {"band_gap_eV": 3.96, "gap_type": "indirect, but nearly direct", "least_direct_gap_eV": 3.98, "sizes_of_the_largest_moments_within_atomic_spheres_μB": {"Cr": 3.08, "Mo": 1.68}}, "ground_state": {"method": "r²SCAN+U", "program": "dft", "energy_above_hull_meV_per_atom": 138, "band_gap_eV": 2.32, "magnetic_order": "antiferromagnetic"}, "notes_on_the_results": {"notes": ["The remaining notes are on the crystal's structure and ground state.", "The lowest calculated mixture of competing phases rests on the fitted energy of Mo, with which that metal's compounds are usually off by 0.1 eV for each of its atoms, and seldom by over 0.3. Alloys and other metal-rich compounds of Mo are left out in r²SCAN+U, and one of them might lower the mixture.", "A U works against bonds between atoms of Mo or W, and favours moments in their place. In this crystal, atoms of Mo or W have moments, and their polyhedra share edges or faces. Not all such neighbours really bond. But if these do, their moments, their couplings and the gap may be false, and a form with shorter bonds may be more stable."]}, "run_times": {"this_property": ["HSE06 single point with band energies (56 atoms, 6 k-points, bands at 7 k-points, spin-polarised): 79 s on 32 vCPUs (AMD EPYC)."]}}